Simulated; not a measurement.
{"formula": "Cr2AlC", "space_group": "P6_3/mmc", "property": "the elastic constants, and the bulk, shear and Young's moduli", "method": {"name": "small strains, starting from the crystal as relaxed in revPBE+D3", "program": "our DFT code", "run_in": "revPBE+D3", "as_run": ["Our DFT code strained the relaxed crystal, in revPBE+D3."], "in_general": "The cell is strained slightly along each independent direction, its atoms are relaxed, and the elastic constants are read from the stresses, in the ground state's own method and magnetic order. The moduli are Hill's means for a dense polycrystal at 0 K. They say how a perfect crystal gives at first, and nothing of when it yields or breaks. Our DFT code, VASP or ABINIT gives the forces and stresses, and our own scripts fit the constants to them. Outside our DFT code they also relax the atoms, and they correct VASP's stress for its cutoff."}, "notes": ["Our DFT code strained the relaxed crystal, in revPBE+D3."], "values": {"bulk_modulus_in_GPa": 195, "shear_modulus_in_GPa": 150, "Young's_modulus_in_GPa": 357}, "structure": {"cell": {"a": 2.802, "c": 12.56}, "sites": [["Cr", "4f", "1/3", "2/3", 0.5861], ["Al", "2c", "1/3", "2/3", 0.25], ["C", "2a", 0, 0, 0]], "relaxed_in": "revPBE+D3", "starting_structure": "a calculated one from the Materials Project"}, "notes_on_the_results": {"notes": ["Elastic constants in GPa (atoms relaxed under strains of about 2%, x along a and y in the plane of a and b, averaged over magnetic domains): C₁₁ = 384, C₁₂ = 75.8, C₁₃ = 112, C₃₃ = 393, C₄₄ = 154.", "A polycrystal, by Hill's mean: bulk modulus 195 GPa, shear modulus 150 GPa, Young's modulus 357 GPa, Poisson's ratio 0.19."]}, "run_times": {"this_calculation": ["Our DFT code, revPBE+D3 relaxation in a fixed cell for the elastic constants, 7 runs (16 atoms, 2,016 k-points, spin-polarised): from 95 s (3 steps) to 5.4 min (4 steps) on 16 vCPUs, summing to 26 min."]}}